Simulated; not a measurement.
{"formula": "CuF2·2H2O", "space_group": "C2/m", "property": "band gap and magnetic moments under pressure", "method": {"name": "r²SCAN+rVV10, from cells of slightly less and more volume with the shape and atoms relaxed, at 0 K", "program": "dft", "known_error": "In our tests of r²SCAN on nine mostly stiff crystals without moments, the gap's dE/d ln V was on average 1.0 eV from the measured one and its dE/dP 7 meV per GPa, though a soft crystal's error per GPa can be many times that, and those tests say nothing of a magnet's slopes."}, "notes": ["Its molecules, chains or layers are only weakly bound to one another, so the modulus, and any slope per GPa, is rough.", "The remaining notes are on the crystal's structure and ground state.", "Without a U, the gap in r²SCAN+rVV10 of a compound with moments on an open d shell can be several times too narrow.", "r²SCAN+rVV10 can choose the wrong magnetic order, or give one to a crystal that really has none."], "structure": {"cell": {"a": 6.39, "b": 7.34, "c": 3.228, "beta": 106.76}, "sites": [["Cu", "2a", 0, 0, 0], ["O", "4g", 0, 0.2604, 0], ["H", "8j", 0.1063, 0.3375, 0.2066], ["F", "4i", 0.2355, 0, 0.5228]], "relaxed_in": "r²SCAN+rVV10", "starting_structure": "a calculated one from the Materials Project"}, "values": {"gap_slope_with_pressure_meV_per_GPa": -52.3, "gap_slope_with_log_volume_eV": 1.73, "least_direct_gap_slope_with_log_volume_eV": 1.11, "log_moment_slope_with_log_volume": 0.07, "hydrostatic_bulk_modulus_GPa": 33.1}, "ground_state": {"method": "r²SCAN+rVV10", "program": "dft", "energy_above_hull_meV_per_atom": 0, "band_gap_eV": 1.95, "magnetic_order": "antiferromagnetic"}, "notes_on_the_results": {"notes": ["With 2% less and more volume (steps of 0.02 in ln V), and the shape and atoms relaxed, in the same magnetic order, the pressure changes by +0.71 and −0.61 GPa, which is a bulk modulus of 33.1 GPa. Each 1% of volume changes a by 0.66%, b by 0.09% and c by 0.48%, and the angles too.", "The r²SCAN+rVV10 gap changes by −35 meV when squeezed and by +34 meV when stretched, so dE/d ln V is 1.73 eV and dE/dP is −52.3 meV per GPa.", "The least direct gap changes by −23 meV when squeezed and by +21 meV when stretched, so its dE/d ln V is 1.11 eV and its dE/dP is −33.5 meV per GPa.", "The integral of the spin density's size, which is 0.12 μB per atom, changes by −0.15% when squeezed and by +0.15% when stretched, so d ln m/d ln V is 0.07."]}, "run_times": {"this_property": ["r²SCAN+rVV10 relaxation in a fixed cell, 9 runs (18 atoms, 280 k-points, spin-polarised): from 7 s (1 step) to 21 s (5 steps) on 16 vCPUs, summing to 2.1 min.", "r²SCAN+rVV10 single point with band energies, 3 runs (18 atoms, 280 k-points, spin-polarised): from 6 s (bands at 54 k-points) to 15 s (bands at 88 k-points) on 16 vCPUs, summing to 31 s.", "Together these used 41 vCPU-minutes."]}}